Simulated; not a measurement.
{"material": "amorphous C₆₅H₃₅ at 1.672 g/cm³", "family": "covalent amorphous films", "design": {"base": "C", "second": "H", "second_percent": 35, "third": null, "third_percent": 0, "fourth": null, "fourth_percent": 0, "packing": 63}, "nominal_atomic_percent": {"C": 65.0, "H": 35.0}, "method": "One cell of this glass, which learned potentials quenched from the melt and DFT then relaxed. One cell's values scatter about the glass's. Springs hindered gas molecules from forming while it was hot, and where there is Si they also hinder any O from bonding to C or H. The density is an input. So fast a quench leaves far more dangling bonds than a real film has, and the composition may really crystallise or unmix. VASP then calculated the cells in r²SCAN+rVV10 at one k-point, without spin. A cell counts as relaxed if no force is over 0.15 eV/Å. A learned potential proposes how the ions follow a strain or a field, and directions in which it slides are pinned. That can leave one cell's modulus a fifth too high. The moduli are Voigt's averages, an upper bound. Neighbours are counted within 0.4 Å of the sum of their covalent radii but not across four-membered rings, and their means are over the atoms other than hydrogen. The mean bond length averages each kind of bond's median, and leaves out bonds to hydrogen. The formation energy is from the elements' crystals and molecules, whose runs had their own cutoff and k-meshes, with no correction. The electrons' responses are plain r²SCAN's. The spectrum is of independent electrons on a finer mesh, with the empty bands raised by HSE06's shift. The index is at 633 nm, from ε∞ in a finite field, with that spectrum's dispersion. A defect's absorption can pull a cell's index below √ε∞.", "check_against_measurements": {"summary": "Against measurements on deposited films, at their measured densities, this method's mean error, and its root-mean-square error in a change, were: Young's modulus 15% high and 31% (9 cases, and 4 with no value); index 31% high and 76% (10 cases, and 7 with no value); dielectric constant κ 4% low and 23% (13 cases, and 1 with no value). Over amorphous materials of all sorts, they were 1% high and 2% for 50 bond lengths, and 1% high and 13% for 53 coordination numbers. The index did no better than predicting no change. No formation energy or thermal conductivity was compared.", "properties": {"Young's modulus": {"bar": "missed, with an error in a change of 31%, against a bar of 22% and 143% for predicting no change", "least_change_taken_as_resolved": "37%"}, "dielectric constant κ": {"bar": "missed, with an error in a change of 23%, against a bar of 15% and 40% for predicting no change", "least_change_taken_as_resolved": "27%"}, "mean bond length": {"bar": "missed, with an error in a change of 2.7% among films, against a bar of 2% and 22% for predicting no change", "least_change_taken_as_resolved": "4%"}, "mean coordination number": {"bar": "missed, with an error in a change of 13% (15% among films), against a bar of 10% and 69% for predicting no change", "least_change_taken_as_resolved": "17%"}}, "failed": {"refractive index": "an error in a change of 76%, against a bar of 3.5% and 18% for predicting no change"}}, "atoms_in_the_cell": {"C": 85, "H": 46}, "density_g_per_cm3": 1.672, "youngs_modulus_gpa": 109.945, "mean_coordination": 3.176, "mean_bond_length_angstrom": 1.418, "formation_energy_ev_per_atom": 0.191, "pressure_gpa": 3.449, "bulk_modulus_gpa": 78.604, "shear_modulus_gpa": 43.392, "hse06_gap_between_levels_at_gamma_ev": 0.368, "failures": ["It gave no response to a field. The electrons didn't reach self-consistency."], "structure_from_the_learned_potential": {"cubic_cell_side_angstrom": 10.196, "positions_angstrom": {"C": [[9.398, 6.292, 8.153], [4.059, 1.528, 0.944], [2.336, 7.995, 4.021], [6.319, 0.769, 0.653], [9.94, 3.374, 7.715], [2.175, 4.534, 2.439], [4.411, 8.359, 1.754], [3.782, 6.25, 4.785], [6.522, 4.901, 3.0], [3.977, 3.775, 0.932], [1.387, 0.103, 4.091], [4.389, 0.142, 7.94], [6.648, 1.427, 1.881], [8.66, 0.209, 0.369], [3.608, 2.656, 3.2], [4.834, 5.403, 4.652], [6.068, 3.539, 9.862], [1.666, 4.369, 0.053], [3.178, 9.391, 10.054], [4.437, 2.657, 1.88], [2.126, 9.337, 2.018], [1.162, 7.368, 4.361], [4.584, 5.153, 9.001], [0.348, 5.121, 0.278], [1.875, 10.146, 8.1], [2.119, 9.314, 3.421], [9.452, 1.296, 4.305], [6.412, 8.139, 4.426], [9.63, 6.918, 1.542], [9.116, 7.031, 0.266], [7.907, 7.212, 6.297], [4.695, 4.442, 7.645], [4.585, 7.713, 2.958], [0.497, 0.602, 6.239], [7.365, 0.304, 10.066], [9.76, 10.146, 9.734], [0.728, 5.952, 4.018], [3.965, 7.322, 8.039], [6.566, 3.436, 3.165], [3.225, 8.929, 1.211], [3.571, 7.329, 3.892], [4.047, 0.936, 5.163], [6.827, 7.949, 5.816], [6.054, 3.898, 7.477], [5.862, 5.786, 3.753], [1.244, 3.528, 7.824], [0.865, 4.755, 4.97], [1.78, 3.29, 9.212], [4.941, 0.764, 0.239], [7.629, 2.993, 3.953], [1.147, 5.495, 2.646], [1.98, 9.74, 9.468], [7.178, 10.15, 8.658], [5.889, 2.523, 2.334], [6.7, 3.499, 8.602], [5.219, 7.456, 7.589], [3.854, 1.748, 4.151], [5.278, 9.771, 6.797], [0.605, 0.175, 7.561], [8.291, 1.819, 3.639], [2.909, 0.416, 5.976], [9.606, 10.181, 8.328], [0.976, 9.884, 1.444], [5.747, 8.496, 6.722], [9.521, 3.975, 0.664], [0.816, 9.879, 0.063], [4.818, 4.133, 10.076], [5.444, 0.67, 5.794], [10.157, 0.267, 2.219], [3.521, 6.227, 8.964], [8.365, 10.085, 7.813], [1.627, 0.383, 5.435], [3.027, 0.175, 7.333], [5.874, 7.25, 3.56], [9.564, 1.216, 5.666], [9.703, 6.154, 9.54], [8.313, 7.022, 7.652], [8.889, 0.499, 1.707], [2.032, 3.783, 4.797], [0.402, 5.909, 1.572], [2.644, 3.706, 3.442], [7.915, 1.189, 2.441], [4.466, 9.865, 9.439], [0.218, 0.609, 3.53], [2.611, 4.287, 1.066]], "H": [[2.819, 3.958, 5.533], [5.512, 5.718, 9.096], [2.819, 2.972, 9.166], [0.832, 5.121, 5.987], [6.501, 0.678, 8.213], [9.588, 3.514, 6.699], [4.694, 1.2, 7.986], [4.85, 4.415, 5.084], [5.296, 8.394, 1.133], [10.149, 4.175, 4.818], [6.516, 3.831, 6.501], [3.352, 6.643, 9.963], [5.752, 1.596, 6.291], [3.203, 8.019, 7.714], [2.544, 5.866, 8.64], [9.886, 3.474, 1.561], [8.386, 7.775, 10.184], [8.547, 4.411, 0.876], [8.543, 6.764, 5.536], [6.064, 9.143, 4.217], [9.405, 3.232, 10.08], [9.354, 7.546, 2.376], [8.771, 1.605, 6.279], [9.408, 4.084, 8.326], [3.945, 3.638, 7.59], [2.992, 6.063, 5.497], [1.723, 2.813, 7.157], [4.441, 5.145, 6.864], [5.19, 9.06, 9.505], [6.605, 3.083, 0.466], [6.659, 9.197, 8.58], [9.84, 6.079, 3.949], [10.027, 5.798, 7.429], [8.203, 9.92, 6.76], [6.177, 0.485, 5.017], [1.572, 4.514, 7.497], [2.995, 1.417, 0.798], [9.65, 2.38, 8.041], [7.178, 5.287, 2.222], [5.928, 6.669, 7.783], [7.683, 3.061, 8.548], [8.057, 3.672, 4.683], [1.257, 2.418, 9.634], [1.672, 2.78, 5.042], [7.676, 7.473, 8.399], [0.317, 8.03, 4.517]]}}, "structure_relaxed_by_dft": {"cubic_cell_side_angstrom": 10.196, "positions_angstrom": {"C": [[9.406, 6.285, 8.128], [4.035, 1.512, 0.944], [2.275, 7.971, 3.983], [6.307, 0.768, 0.655], [9.957, 3.371, 7.716], [2.185, 4.568, 2.45], [4.402, 8.319, 1.729], [3.776, 6.278, 4.831], [6.444, 4.892, 2.993], [3.988, 3.811, 0.952], [1.391, 0.119, 4.092], [4.395, 0.148, 7.942], [6.637, 1.422, 1.894], [8.659, 0.216, 0.382], [3.613, 2.687, 3.212], [4.83, 5.423, 4.714], [6.093, 3.561, 9.88], [1.674, 4.38, 0.061], [3.188, 9.376, 10.044], [4.407, 2.646, 1.871], [2.154, 9.361, 2.026], [1.12, 7.359, 4.37], [4.593, 5.171, 9.001], [0.326, 5.105, 0.286], [1.882, 10.134, 8.1], [2.13, 9.32, 3.422], [9.448, 1.308, 4.314], [6.423, 8.15, 4.384], [9.633, 6.927, 1.538], [9.151, 7.056, 0.239], [7.925, 7.214, 6.255], [4.704, 4.447, 7.659], [4.558, 7.683, 2.958], [0.496, 0.593, 6.242], [7.356, 0.294, 10.08], [9.769, 10.152, 9.748], [0.704, 5.936, 4.027], [3.976, 7.343, 8.029], [6.527, 3.435, 3.177], [3.235, 8.896, 1.202], [3.548, 7.313, 3.874], [4.054, 0.957, 5.191], [6.847, 7.953, 5.785], [6.082, 3.911, 7.486], [5.842, 5.792, 3.781], [1.263, 3.522, 7.821], [0.847, 4.731, 4.967], [1.792, 3.297, 9.218], [4.921, 0.758, 0.245], [7.618, 3.013, 3.954], [1.133, 5.485, 2.653], [1.991, 9.735, 9.468], [7.182, 10.094, 8.677], [5.867, 2.514, 2.343], [6.733, 3.536, 8.619], [5.228, 7.464, 7.558], [3.866, 1.776, 4.169], [5.302, 9.793, 6.8], [0.608, 0.166, 7.567], [8.286, 1.84, 3.642], [2.926, 0.373, 5.965], [9.615, 10.174, 8.336], [1.005, 9.936, 1.452], [5.76, 8.511, 6.694], [9.5, 3.964, 0.666], [0.827, 9.895, 0.072], [4.836, 4.159, 10.098], [5.458, 0.72, 5.821], [10.17, 0.292, 2.221], [3.525, 6.243, 8.951], [8.373, 10.039, 7.827], [1.624, 0.37, 5.442], [3.036, 0.159, 7.33], [5.865, 7.244, 3.547], [9.545, 1.192, 5.668], [9.713, 6.149, 9.534], [8.314, 6.986, 7.625], [8.891, 0.503, 1.715], [2.047, 3.792, 4.811], [0.373, 5.897, 1.577], [2.692, 3.763, 3.464], [7.908, 1.194, 2.45], [4.47, 9.856, 9.436], [0.228, 0.63, 3.533], [2.617, 4.318, 1.071]], "H": [[2.812, 3.986, 5.568], [5.52, 5.75, 9.089], [2.833, 2.978, 9.173], [0.781, 5.09, 5.988], [6.497, 0.601, 8.205], [9.597, 3.5, 6.697], [4.687, 1.209, 8.007], [4.835, 4.425, 5.136], [5.29, 8.317, 1.104], [10.15, 4.125, 4.79], [6.524, 3.798, 6.5], [3.337, 6.669, 9.946], [5.782, 1.639, 6.334], [3.214, 8.056, 7.732], [2.548, 5.873, 8.619], [9.874, 3.452, 1.559], [8.463, 7.836, 10.138], [8.521, 4.395, 0.881], [8.579, 6.798, 5.488], [6.105, 9.166, 4.16], [9.39, 3.222, 10.075], [9.374, 7.582, 2.361], [8.741, 1.55, 6.291], [9.427, 4.089, 8.326], [3.97, 3.624, 7.591], [2.977, 6.099, 5.54], [1.739, 2.788, 7.164], [4.448, 5.153, 6.879], [5.199, 9.057, 9.508], [6.605, 3.05, 0.472], [6.682, 9.127, 8.618], [9.812, 6.053, 3.947], [10.071, 5.827, 7.404], [8.202, 9.861, 6.776], [6.18, 0.536, 5.027], [1.6, 4.503, 7.475], [2.969, 1.428, 0.766], [9.669, 2.377, 8.057], [7.011, 5.256, 2.134], [5.925, 6.657, 7.729], [7.718, 3.093, 8.566], [8.04, 3.71, 4.675], [1.258, 2.426, 9.64], [1.705, 2.773, 5.033], [7.646, 7.399, 8.373], [0.272, 8.015, 4.568]]}}, "run_times": ["melt and quenches on learned NEPs in LAMMPS, and an anneal on PET-MAD-S 1.6, 6 runs (131 to 132 atoms): 4,568 to 5,992 s each on 4 vCPUs (Intel Xeon).", "r²SCAN+rVV10 relaxation in VASP, 5 runs (131 to 132 atoms): 503 to 873 s each on 16 vCPUs (AMD EPYC, Intel Xeon).", "r²SCAN response to a field in VASP, with no result, 2 runs: 3,370 to 4,529 s each on 16 vCPUs (Intel Xeon).", "r²SCAN+rVV10 elastic constants in VASP, 5 runs (131 to 132 atoms): 634 to 912 s each on 16 vCPUs (AMD EPYC, Intel Xeon).", "HSE06 levels in VASP, 3 runs (131 to 132 atoms): 83 to 105 s each on 16 vCPUs (AMD EPYC, Intel Xeon).", "r²SCAN optical spectrum in VASP, 3 runs (131 to 132 atoms): 160 to 388 s each on 16 vCPUs (AMD EPYC, Intel Xeon).", "r²SCAN response to a field in VASP (132 atoms): 1,291 s on 16 vCPUs (Intel Xeon).", "r²SCAN+rVV10 force constants in VASP (132 atoms): 666 s on 16 vCPUs (AMD EPYC)."]}